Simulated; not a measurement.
{"formula": "C5H14Cl2N2O3Pt", "space_group": "P-1", "property": "relaxed structure and formation energy", "method": {"name": "r²SCAN+rVV10", "program": "dft", "known_error": "On molecular and organic crystals with hydrogen in our tests, none with a Hubbard U, it put 14 formation energies 0.1 eV per atom below their measured enthalpies, and made volumes 5% too small, on average. Its competing phases and elements may have used any of our builds. Put on one zero, their energies agreed within 0.13 meV per atom in nine of ten, but about one magnetic run in fifty ended in another state."}, "notes": ["The values with spin–orbit coupling rest on a further run, with no atom moved. All the others leave it out.", "The hull is built from a list of measured and predicted phases of these elements, in the same method. Most of those were relaxed by a learned potential and then loosely by DFT, which in a few left the potential's cell as it was.", "In our tests the cohesive energies of 22 transition metals missed by 0.4 eV per atom on average, and a compound carries its elements' errors in proportion.", "The formation energy leaves out zero-point energy, which matters with so much hydrogen, and in our tests those of compounds rich in N–H bonds lay 0.06 to 0.19 eV per atom below their measured enthalpies.", "The cohesive energy is relative to free atoms, and not to free molecules.", "An organic compound can lie far above the hull and still keep, since its bonds change only over high barriers.", "The groups are judged by their atoms' distances, and leave out bonds to metals.", "A label such as N1 counts that element's sites, in the structure's order.", "The formation energy is relative to N₂ molecules, H₂ molecules, fcc Pt, graphite, O₂ molecules and Cl₂ molecules.", "Our list of phases has no other structure of this formula, so none was compared.", "In a crystal of molecules, the gap in r²SCAN+rVV10 was typically 35 to 45% narrower than by G₀W₀ in our tests.", "With spin–orbit coupling a gap in r²SCAN+rVV10 is usually too narrow, so it needn't be nearer the real one than the gap without."], "structure": {"cell": {"a": 7.349, "b": 8.483, "c": 9.207, "alpha": 102.97, "beta": 101.68, "gamma": 99.53}, "sites": [["N", "2i", 0.156, 0.1573, 0.204], ["N", "2i", 0.1678, 0.8424, 0.961], ["H", "2i", 0.0788, 0.3464, 0.4542], ["H", "2i", 0.1144, 0.1082, 0.2884], ["H", "2i", 0.1273, 0.5396, 0.4079], ["H", "2i", 0.1434, 0.4631, 0.7671], ["H", "2i", 0.1621, 0.5345, 0.1271], ["H", "2i", 0.1994, 0.3473, 0.0158], ["H", "2i", 0.276, 0.6212, 0.7091], ["H", "2i", 0.3104, 0.4318, 0.4409], ["H", "2i", 0.3475, 0.6065, 0.8992], ["H", "2i", 0.3682, 0.463, 0.1914], ["H", "2i", 0.3772, 0.9852, 0.1108], ["H", "2i", 0.4078, 0.1834, 0.3425], ["H", "2i", 0.3875, 0.8008, 0.4567], ["H", "2i", 0.4123, 0.166, 0.5722], ["Pt", "1a", 0, 0, 0], ["Pt", "1b", 0, 0, 0.5], ["C", "2i", 0.1086, 0.3273, 0.2219], ["C", "2i", 0.1029, 0.707, 0.8524], ["C", "2i", 0.1584, 0.4166, 0.3923], ["C", "2i", 0.2174, 0.4236, 0.1325], ["C", "2i", 0.2238, 0.5915, 0.8054], ["O", "2i", 0.3543, 0.1672, 0.227], ["O", "2i", 0.3561, 0.877, 0.034], ["O", "2i", 0.4876, 0.2258, 0.5171], ["Cl", "2i", 0.1133, 0.8248, 0.3275], ["Cl", "2i", 0.2638, 1.0185, 0.6933]], "relaxed_in": "r²SCAN+rVV10", "before_relaxation": {"source": "a measured one from the Crystallography Open Database", "space_group": "P-1", "cell": {"a": 7.359, "b": 8.59, "c": 9.638, "alpha": 104.47, "beta": 104.07, "gamma": 98.44}, "sites": [["N", "2i", 0.1485, 0.1539, 0.2062], ["N", "2i", 0.17, 0.8425, 0.9679], ["H", "2i", 0.0757, 0.3558, 0.4364], ["H", "2i", 0.1043, 0.1126, 0.2753], ["H", "2i", 0.1279, 0.527, 0.402], ["H", "2i", 0.1508, 0.4785, 0.7785], ["H", "2i", 0.1733, 0.5178, 0.1388], ["H", "2i", 0.2017, 0.3469, 0.0428], ["H", "2i", 0.2841, 0.6183, 0.7419], ["H", "2i", 0.2907, 0.4263, 0.439], ["H", "2i", 0.3329, 0.6001, 0.9074], ["H", "2i", 0.3562, 0.4473, 0.2004], ["H", "2i", 0.3808, 0.9763, 0.1219], ["H", "2i", 0.3877, 0.1691, 0.3476], ["H", "2i", 0.3915, 0.8072, 0.4465], ["H", "2i", 0.4035, 0.142, 0.573], ["Pt", "1a", 0, 0, 0], ["Pt", "1b", 0, 0, 0.5], ["C", "2i", 0.106, 0.3248, 0.2239], ["C", "2i", 0.1069, 0.7081, 0.8587], ["C", "2i", 0.1544, 0.4167, 0.3902], ["C", "2i", 0.2195, 0.4176, 0.1443], ["C", "2i", 0.229, 0.5913, 0.8182], ["O", "2i", 0.3519, 0.1626, 0.2425], ["O", "2i", 0.3604, 0.8737, 0.0483], ["O", "2i", 0.4792, 0.2128, 0.532], ["Cl", "2i", 0.0948, 0.828, 0.3194], ["Cl", "2i", 0.2491, 0.9722, 0.682]]}}, "values": {"formation_energy_eV_per_atom": -0.384, "energy_above_hull_meV_per_atom": 286, "cohesive_energy_eV_per_atom": 4.02, "band_gap_eV": 2.79, "gap_is_direct": false, "least_direct_gap_eV": 2.84, "density_g_per_cm3": 2.59, "volume_Å3_per_atom": 9.89, "magnetic_order": "none", "formation_energy_with_spin_orbit_eV_per_atom": -0.382, "band_gap_with_spin_orbit_eV": 2.55, "least_direct_gap_with_spin_orbit_eV": 2.59, "covalent_groups_of_non_metals_per_formula_unit": {"C5H12N2O2": 1, "H2O": 1}, "dimensions_of_bonding": 0, "is_polar": false, "nearest_neighbours_Å": {"H–O": 0.98, "N–H": 1.03, "H–C": 1.09, "N–C": 1.29, "C–C": 1.48, "N–Pt": 1.99, "H–Cl": 2.16, "Pt–Cl": 2.3}, "neighbours": {"N1": "1 H at 1.03 Å, 1 O at 1.41 Å, 1 C at 1.52 Å (O–N–C 112°) and 1 Pt at 2.03 Å", "N2": "1 C at 1.29 Å, 1 O at 1.36 Å (C–N–O 117°) and 1 Pt at 1.99 Å", "H1, H3, H4, H5, H6, H7, H8, H9 and H10": "1 C at 1.09 to 1.10 Å", "H2": "1 N at 1.03 Å, facing 1 Cl at 2.51 Å (N–H···Cl 129°)", "H11 and H12": "1 O at 0.99 to 1.03 Å, facing 1 O at 1.53 to 1.73 Å (O–H···O 166 to 174°)", "H13 and H14": "1 O at 0.98 Å, facing 1 Cl at 2.16 to 2.19 Å (O–H···Cl 163 to 175°)", "Pt1": "4 N (2 at 1.99 and 2 at 2.03 Å) [PtN₄ square, angles 79 to 101°]", "Pt2": "4 Cl (2 at 2.30 and 2 at 2.31 Å) [PtCl₄ square]", "C1": "3 C (2 at 1.52 and 1 at 1.53 Å) and 1 N at 1.52 Å", "C2": "1 N at 1.29 Å and 2 C at 1.48 and 1.52 Å", "C3, C4 and C5": "3 H at 1.09 to 1.10 Å and 1 C at 1.48 to 1.53 Å", "O1 and O2": "1 H at 0.99 to 1.03 Å and 1 N at 1.36 to 1.41 Å", "O3": "2 H at 0.98 Å (104° apart)", "Cl1 and Cl2": "1 H at 2.16 to 2.19 Å (bonded to another atom) and 1 Pt at 2.30 to 2.31 Å"}, "lowest_mixture_of_other_formulas": [{"formula": "NH4Cl", "space_group": "P-43m", "share_of_atoms": 0.444, "formation_energy_eV_per_atom": -0.706, "structure_is_from": "the Materials Project"}, {"formula": "H2O", "space_group": "R-3", "share_of_atoms": 0.333, "formation_energy_eV_per_atom": -1.067, "structure_is_from": "the Materials Project"}, {"formula": "C", "share_of_atoms": 0.185}, {"formula": "Pt", "share_of_atoms": 0.037}], "energy_above_that_mixture_meV_per_atom": 286}, "measured": ["Measured at 120 K: a = 7.359 Å, b = 8.590 Å, c = 9.638 Å, α = 104.47°, β = 104.07° and γ = 98.44° (Inorganic Chemistry, 2008; COD 4305488). The relaxed volume is 4.3% smaller. In the measured cell, the relaxed fractional coordinates put the farthest atom 0.38 Å from its measured place."], "notes_on_the_results": {"notes": ["DFT reaches this structure both by itself and after a learned potential has taken the relaxation's first steps. No distortion of lower symmetry was looked for, except any that an order of spins or orbitals brings, so the crystal may be unstable against one.", "The strongest bonds, judged by their lengths, form separate PtC₁₀O₄N₄H₂₄, PtCl₄ and H₂O groups, and the shortest contact between those is H–O at 1.53 Å. Between atoms other than H it is O–O at 2.55 Å.", "No moments survive from a start with parallel spins.", "The band gap is indirect, from the zone-boundary point k = (0.5, 0, 0) to the zone-boundary point k = (0.5, 0, −0.5). The least direct gap lies at the zone-boundary point k = (0.5, −0.5, 0). Here k is in the reciprocal axes of the conventional cell."]}, "run_times": {"relaxation_and_ground_state": ["The learned potential PET-MAD, first guess at the structure, which DFT may not use (54 atoms): 47 s on 4 vCPUs (AMD EPYC).", "r²SCAN+rVV10 single point, 3 runs (54 atoms): from 6 s (12 k-points) to 18 s (18 k-points, spin-polarised) on 16 vCPUs, summing to 38 s.", "r²SCAN+rVV10 relaxation, 3 runs (54 atoms): from 19 s (80 k-points, 2 steps) to 46 s (18 k-points, 14 steps) on 16 vCPUs, summing to 88 s.", "r²SCAN+rVV10 single point with band energies, 2 runs (54 atoms, 18 k-points): 13 s (bands at 86 k-points) and 28 s (bands at 66 k-points) on 16 vCPUs.", "r²SCAN+rVV10+SOC single point with band energies, 2 runs (54 atoms, 12 k-points): 16 s (with a search for the band edges over many further k-points) and 26 s (bands at 12 k-points) on 16 vCPUs.", "Together these used 59 vCPU-minutes."]}}